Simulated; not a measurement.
{"formula": "Zr5Co2Bi", "space_group": "I4/mcm", "property": "electric field gradients and quadrupole couplings", "method": {"name": "r²SCAN", "program": "dft", "known_error": "In our tests on 74 crystals, none a known magnet or with a U, 83 quadrupole couplings lay typically 10% from the measured ones, but small ones can be far off, and in four salts with nearly degenerate d orbitals Fe's Mössbauer splittings were mostly 1.6 to 3 times too large."}, "notes": ["The gradients are for atoms at rest. Vzz is the tensor's principal value of largest size. A coupling is the size of eQVzz/h, for the isotope's tabulated quadrupole moment Q (Stone, IAEA, INDC(NDS)-0833, 2021, and for Bi arXiv:2503.19488). A site's number counts its element's sites in the structure's order. The gradients are calculated with harder PAW data than usual, which can change the gradients at elements other than Bi by about a tenth.", "Spin–orbit coupling is left out, which can move the gradients at and beside Bi. In our tests it moved some heavy elements' by next to nothing, and Bi's in Bi₂Se₃ by over half.", "The gradients are those of the magnetic state, whose order, uneven filling of the orbitals or slight distortion can give a site a gradient or an asymmetry that the structure's symmetry forbids. Where it makes a site's atoms differ, the largest is given. An NQR line leaves out the hyperfine field of that order, which would split it.", "The remaining notes are on the crystal's structure and ground state.", "r²SCAN puts the magnetic metals Cr, Fe and Co too low in energy beside many of their compounds, so one that has been made can seem unstable, most of all where that element is among its competing phases."], "caution": "Some of these results are doubtful; see the notes after them.", "structure": {"cell": {"a": 7.119, "c": 12.995}, "sites": [["Zr", "4c", 0, 0, 0], ["Zr", "16l", 0.1575, 0.6575, 0.1265], ["Co", "8h", 0.3666, 0.8666, 0], ["Bi", "4a", 0, 0, 0.25]], "relaxed_in": "r²SCAN", "starting_structure": "a calculated one from the Alexandria database"}, "values": {"sites": {"Zr1": {"Vzz_1e21_V_per_m2": 18.5, "asymmetry": 0.0, "isotope": "91Zr", "quadrupole_coupling_size_MHz": 78.6, "highest_NQR_line_MHz": 23.6}, "Zr2": {"Vzz_1e21_V_per_m2": -3.52, "asymmetry": 0.73, "isotope": "91Zr", "quadrupole_coupling_size_MHz": 15.0, "highest_NQR_line_MHz": 4.15}, "Co": {"Vzz_1e21_V_per_m2": -2.68, "asymmetry": 0.87, "isotope": "59Co", "quadrupole_coupling_size_MHz": 27.2, "highest_NQR_line_MHz": 5.35}, "Bi": {"Vzz_1e21_V_per_m2": 13.4, "asymmetry": 0.0, "Vzz_axis": "along c (towards a neighbouring Zr)", "isotope": "209Bi", "quadrupole_coupling_size_MHz": 136, "highest_NQR_line_MHz": 22.7}}}, "ground_state": {"method": "r²SCAN", "program": "dft", "energy_above_hull_meV_per_atom": 89, "magnetic_order": "antiferromagnetic", "kind_of_order_is_decided_in_this_method": false}, "notes_on_the_results": {"notes": ["By Löwdin's projections, Bi's p orbital along the axis of Vzz holds 1.23 electrons, and the two across it 1.31 each on average. These counts move charge from anions to cations, so they compare only between sites with like neighbours, and to about 0.03 electron. In our tests an imbalance of under 0.2 electron followed the gradient poorly.", "At Zr1, Zr2 and Co, a coarser mesh of k-points may change the gradient by up to a quarter, or by 0.04 × 10²¹ V/m² where it is small.", "Where the asymmetry is near 1, Vzz's sign and axis say little.", "The remaining notes are on the crystal's structure and ground state.", "The magnetic order is undecided, since the lowest states are too close to rank with confidence. DFT often gives a metal weak moments that the real one lacks, so this one's may not be real."]}, "run_times": {"this_property": ["r²SCAN single point with electric field gradients, 2 runs (32 atoms, spin-polarised, 800 eV cutoff): 5.2 min (96 k-points) and 7.8 min (150 k-points) on 16 vCPUs (Intel Xeon).", "r²SCAN single point (32 atoms, 144 k-points, spin-polarised): 3.0 min on 16 vCPUs (Intel Xeon).", "Together these used 4.3 vCPU-hours."]}}